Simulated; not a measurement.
{"formula": "C26H20N6O12", "space_group": "P-1", "property": "band gap", "method": {"name": "HSE06, without phonons or spin–orbit coupling, but for the values that name the coupling", "program": "dft", "known_error": ""}, "notes": ["Coordinates of k are in the reciprocal axes of the conventional cell."], "values": {"band_gap_eV": 3.18, "gap_type": "direct", "valence_top_at": "zone-boundary point k = (0, 0.5, 0)", "conduction_bottom_at": "zone-boundary point k = (0, 0.5, 0)", "least_direct_gap_eV": 3.18, "band_gap_with_spin_orbit_eV": 3.18}, "structure": {"cell": {"a": 6.478, "b": 8.391, "c": 12.119, "alpha": 89.33, "beta": 77.73, "gamma": 72.01}, "sites": [["C", "2i", 0.0699, 0.06, 0.485], ["C", "2i", 0.0648, 0.7673, 0.4673], ["C", "2i", 0.1067, 0.7288, 0.351], ["C", "2i", 0.1555, 0.6419, 0.5359], ["C", "2i", 0.1799, 0.2452, 0.0658], ["C", "2i", 0.1985, 0.0765, 0.0735], ["C", "2i", 0.2259, 0.3082, 0.9606], ["C", "2i", 0.2279, 0.568, 0.3083], ["C", "2i", 0.2635, 0.9728, 0.9754], ["C", "2i", 0.2728, 0.4823, 0.4886], ["C", "2i", 0.2889, 0.2009, 0.864], ["C", "2i", 0.3113, 0.0297, 0.8665], ["C", "2i", 0.3709, 0.9159, 0.7593], ["H", "2i", 0.0419, 0.8249, 0.2956], ["H", "2i", 0.125, 0.0599, 0.3935], ["H", "2i", 0.1336, 0.6687, 0.6256], ["H", "2i", 0.1296, 0.3255, 0.1421], ["H", "2i", 0.16, 0.0262, 0.1551], ["H", "2i", 0.2163, 0.0159, 0.5219], ["H", "2i", 0.2179, 0.4384, 0.9512], ["H", "2i", 0.2668, 0.5291, 0.2194], ["H", "2i", 0.3411, 0.3781, 0.5376], ["H", "2i", 0.3781, 0.3214, 0.3412], ["O", "2i", 0.2125, 0.9101, 0.7195], ["O", "2i", 0.2648, 0.4314, 0.7559], ["O", "2i", 0.23, 0.7526, 0.0868], ["O", "2i", 0.3457, 0.6982, 0.9065], ["O", "2i", 0.4194, 0.1852, 0.6699], ["O", "2i", 0.4249, 0.16, 0.2752], ["N", "2i", 0.2813, 0.7953, 0.99], ["N", "2i", 0.3049, 0.4492, 0.3774], ["N", "2i", 0.3276, 0.2773, 0.7556]], "relaxed_in": "r²SCAN+rVV10", "starting_structure": "a measured one from the Crystallography Open Database"}, "ground_state": {"method": "r²SCAN+rVV10", "program": "dft", "energy_above_hull_meV_per_atom": 422, "band_gap_eV": 2.09, "magnetic_order": "none"}, "notes_on_the_results": {"notes": ["The valence bands are as high at the zone-boundary point k = (0, 0, 0.5), to within 0.01 eV.", "Spin–orbit coupling doesn't change the gap in r²SCAN on this structure, and so is taken not to change HSE06's."]}, "run_times": {"this_property": ["HSE06 single point with band energies (64 atoms, 18 k-points, bands at 6 k-points): 53 s on 32 vCPUs (Intel Xeon).", "r²SCAN single point, 2 runs (64 atoms): 8 s (18 k-points) and 50 s (80 k-points) on 16 vCPUs (Intel Xeon).", "r²SCAN single point with band energies, 2 runs (64 atoms, 18 k-points): 11 s (bands at 24 k-points) and 16 s (bands at 53 k-points) on 16 vCPUs.", "r²SCAN+SOC single point with band energies (64 atoms, 18 k-points, with a search for the band edges over many further k-points): 24 s on 16 vCPUs (Intel Xeon).", "Together these used 57 vCPU-minutes.", "Of these, the runs added for a study of the band edges with spin–orbit coupling (methods run: r²SCAN, r²SCAN+SOC) used 29 vCPU-minutes.", "A calculation may also rest on runs that weren't added for it."]}}